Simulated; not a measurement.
{"formula": "Ti4ZnSnN2", "space_group": "P-6m2", "property": "orbital make-up of the electronic states", "method": {"name": "r²SCAN, with Löwdin's projections of the states", "program": "our DFT code", "known_error": "In our tests on 61 crystals, our DFT code and VASP agreed within 0.05 eV on a centre and 1 point on a share nine times in ten, but another choice of orbitals often changes a share by 10 to 60% of itself, and typically moves a centre by 0.1 eV, or by 0.3 for an early metal's d and 0.7 for a metal's p."}, "notes": ["Our DFT code projects the states on free atoms' orbitals, made orthogonal by Löwdin's method, and our own script averages over energy, so counts and shares are approximate.", "A shell's centre is the mean energy of the middle 80% of its filled states, over all its element's atoms, and its marks are the means around their 10% and 90% points. Its count includes its share of the bonds, so a formally empty shell has one too.", "What a shell has below the lowest energy that is counted, as in the 2s bands of N, O and F, is left out, so its count can be short.", "In our tests against measurement (in arXiv:1505.05245 and arXiv:2007.11150), r²SCAN put the d states of Zn and Cd 1.6 to 3.2 eV too high.", "Energies are from the Fermi level, and states are counted down to −12 eV, or −17 for Zn 3d and Sn 5s. A shell may have gaps between its marks, so its centre is a mean and needn't be a level. Weight in a distant band can pull a mark far out, and the centre too.", "Densities of states are of both spins, and are converged to about 5%, except beside narrow peaks and in dips. Those at the Fermi level are averaged over about 0.1 eV, so beside a steep edge they take in its tail.", "The rest of the states lies in shells that aren't named, such as most elements' outer s, or in no orbital, as between the atoms. Most metals' empty p shells aren't projected on, so their neighbours' counts and shares take in part of that weight.", "These states are calculated without spin–orbit coupling, which would split Sn 5p."], "structure": {"cell": {"a": 3.059, "c": 13.476}, "sites": [["Ti", "2g", 0, 0, 0.3278], ["Ti", "2h", "1/3", "2/3", 0.1616], ["Zn", "1a", 0, 0, 0], ["Sn", "1d", "1/3", "2/3", 0.5], ["N", "2i", "2/3", "1/3", 0.2424]], "relaxed_in": "r²SCAN", "starting_structure": "a calculated one from the Open Quantum Materials Database"}, "values": {"filled_shells": {"Ti 3d": {"electrons_per_atom": 2.8, "centre_eV": -2.54, "lower_mark_eV": -6.1, "upper_mark_eV": -0.4}, "Zn 3d": {"electrons_per_atom": 9.9, "centre_eV": -6.96, "lower_mark_eV": -7.2, "upper_mark_eV": -6.7}, "Sn 5s": {"electrons_per_atom": 1.4, "centre_eV": -8.22, "lower_mark_eV": -11.7, "upper_mark_eV": -3.5}, "Sn 5p": {"electrons_per_atom": 2.9, "centre_eV": -4.22, "lower_mark_eV": -9.1, "upper_mark_eV": -1.8}, "N 2p": {"electrons_per_atom": 4.1, "centre_eV": -5.64, "lower_mark_eV": -6.7, "upper_mark_eV": -4.7}}, "states_at_the_fermi_level_per_eV_per_atom": 0.54, "mean_states_per_eV_per_atom_in_ranges_from_the_fermi_level": {"−1.5 to 0 eV": 0.52, "−0.3 to 0 eV": 0.5, "0 to 0.3 eV": 0.56, "0 to 1.5 eV": 0.72}, "shares_at_the_fermi_level_percent": {"Ti 3d": 85, "Sn 5p": 5, "N 2p": 2, "Sn 5s": 1, "the rest": 6}, "states_at_the_fermi_level_per_eV_per_atom_of_its_element": {"Ti 3d": 0.92, "Zn 3d": 0.02, "Sn 5s": 0.034, "Sn 5p": 0.23, "N 2p": 0.052}}, "ground_state": {"method": "r²SCAN", "program": "our DFT code", "energy_above_hull_meV_per_atom": 39, "magnetic_order": "none"}, "notes_on_the_results": {"notes": ["Within 1.5 eV of the Fermi level the density of states, per eV and atom and averaged over about 0.1 eV, is highest (1.05) at +1.15 eV. Within 1.5 eV of the Fermi level it is lowest (0.28) at −0.50 eV."]}, "run_times": {"this_property": ["Our DFT code, r²SCAN single point with density of states (8 atoms, 507 k-points, 3,125-point k-mesh for the density of states): 55 s on 4 vCPUs (AMD EPYC)."]}}